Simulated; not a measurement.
{"formula": "Ba3WO6", "space_group": "C2/m", "property": "elastic stiffness", "method": {"name": "r²SCAN, from the stresses under strains of about 1% with the atoms relaxed, at 0 K", "program": "dft", "known_error": "In our tests of r²SCAN on semiconductors and insulators without moments, the bulk modulus was typically 6% from the measured one (167 crystals), and the shear modulus 4%, mostly too high (57)."}, "notes": ["The constants are the independent ones, in Voigt's notation, with x along a and y in the plane of a and b.", "The first three moduli are a polycrystal's, as Hill's means of Reuss's and Voigt's bounds, and they give the sound speeds and the Debye temperature. The hydrostatic bulk modulus is a single crystal's, in the limit of zero pressure. The minimum conductivity is Cahill's estimate of what vibrations alone would carry in the same solid fully disordered, at high temperature, and isn't the crystal's.", "An elastically stable crystal can still have unstable vibrations.", "The values leave out spin–orbit coupling.", "The remaining notes are on the crystal's structure and ground state.", "In a wide-gap oxide of Ti, V, Nb, Ta, Mo or W, the gap in r²SCAN is typically 0 to 15% below the measured edge of absorption, by our tests."], "caution": "Some of these results are doubtful; see the notes after them.", "structure": {"cell": {"a": 10.536, "b": 6.11, "c": 6.317, "beta": 123.55}, "sites": [["Ba", "2a", 0, 0, 0], ["Ba", "4i", 0.2435, 0, 0.7283], ["W", "2d", 0, 0.5, 0.5], ["O", "4i", 0.2951, 0, 0.1988], ["O", "8j", 0.0583, 0.2774, 0.3519]], "relaxed_in": "r²SCAN", "starting_structure": "a calculated one from the Alexandria database"}, "values": {"bulk_modulus_GPa": 101, "shear_modulus_GPa": 24.8, "young_modulus_GPa": 68.8, "poisson_ratio": 0.39, "elastically_stable": true, "elastic_constants_GPa": {"C11": 170, "C12": 53.1, "C13": 78.8, "C22": 147, "C23": 91.7, "C33": 149, "C44": 38.9, "C55": 45.1, "C66": 9.5, "C15": 8.3, "C25": -11.4, "C35": -20.2, "C46": -13.3}, "density_g_per_cm3": 6.78, "hydrostatic_bulk_modulus_GPa": 99.7, "bulk_modulus_bounds_GPa": [99.7, 102], "shear_modulus_bounds_GPa": [14.8, 34.9], "universal_anisotropy_index": 6.8, "bulk_over_shear_modulus": 4.05, "young_moduli_along_x_y_z_GPa": [119, 90.9, 71.6], "linear_compressibilities_along_x_y_z_per_TPa": [3.29, 4.04, 2.7], "longitudinal_sound_speed_km_per_s": 4.44, "transverse_sound_speed_km_per_s": 1.91, "mean_sound_speed_km_per_s": 2.16, "debye_temperature_K": 251, "minimum_lattice_thermal_conductivity_W_per_m_K": 0.7}, "ground_state": {"method": "r²SCAN", "program": "dft", "energy_above_hull_meV_per_atom": 30, "magnetic_order": "none"}, "notes_on_the_results": {"notes": ["The crystal is so anisotropic that its polycrystal's shear modulus, and what follows from that, is only a rough guide.", "The remaining notes are on the crystal's structure and ground state.", "The crystal lies 30 meV per atom above another structure of this formula, one built by analogy with a form of Sr₃WO₆, in space group P1."]}, "run_times": {"this_property": ["r²SCAN relaxation in a fixed cell for the elastic constants, 9 runs (10 atoms, 5×5×5 k-mesh): from 5 s (1 step) to 15 s (4 steps) on 16 vCPUs, summing to 85 s."]}}